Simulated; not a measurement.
{"formula": "Hf3PdAl3Si2", "space_group": "P-62m", "property": "Bader charges", "method": {"name": "r²SCAN, with Bader's analysis of the density", "program": "our DFT code", "known_error": "In our tests on over 100 crystals, our DFT code's and VASP's mean charges of an element differed by 0.01 e in the median, and by about 0.3 e at most, in perchlorates, where our DFT code's match a calculation with all the electrons."}, "notes": ["A Bader charge is not an oxidation state: in a salt it's usually smaller, and in an alloy it also counts how the atoms share the space.", "Our own script averages the atoms' charges, and gives any maximum of the density on a bond between two like atoms of a non-metal or metalloid to those atoms.", "Electrons between the atoms, as in an electride, count as an atom's unless the density has a maximum there.", "The values leave out spin–orbit coupling."], "values": {"mean_charges_e": {"Hf": 1.37, "Pd": -3.21, "Al": 1.43, "Si": -2.6}, "mean_basin_volumes_Å3": {"Hf": 14.9, "Pd": 27.8, "Al": 8.6, "Si": 25.1}}, "structure": {"cell": {"a": 6.636, "c": 3.893}, "sites": [["Hf", "3f", 0.4247, 0, 0], ["Pd", "1a", 0, 0, 0], ["Al", "3g", 0.7541, 0, 0.5], ["Si", "2d", "1/3", "2/3", 0.5]], "relaxed_in": "r²SCAN", "starting_structure": "a calculated one from the Alexandria database"}, "ground_state": {"method": "r²SCAN", "program": "our DFT code", "energy_above_hull_meV_per_atom": 93, "magnetic_order": "none"}, "run_times": {"this_property": ["Our DFT code, r²SCAN single point with Bader charges (9 atoms, 832 k-points): 34 s on 4 vCPUs (AMD EPYC)."]}}